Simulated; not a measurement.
{"formula": "Nb3Ir", "space_group": "Pm-3n", "property": "shifts of the vibrations at Γ with pressure", "method": {"name": "harmonic modes at Γ, from force constants by perturbation theory in r²SCAN, in cells with 2% less and more volume, with the shape and atoms relaxed", "program": "The DFT code, with our own scripts for the modes and their slopes", "known_error": "In our only test on a metal, Sb, the slope was nearly twice the measured one, while in 14 insulators without moments, half of 62 measured slopes, all under 10 cm⁻¹ per GPa, were met within 0.4."}, "notes": ["A Grüneisen parameter is −d ln ν/d ln V, and a slope is that times the frequency over the bulk modulus, both at zero pressure and 0 K.", "In our tests, two codes' Grüneisen parameters differed by up to 0.15 for lines above 170 cm⁻¹, and mostly by up to 0.4 for those from 90 to 150, and none under 90 was compared. For a line near 90 cm⁻¹ that pressure softens fast, they were −5.9 and −4.4.", "The k-points can move a metal's low modes far: in our tests a denser mesh raised one by half in one metal, and made a large imaginary one real in another.", "The values leave out spin–orbit coupling."], "caution": "Some of these results are doubtful; see the notes after them.", "structure": {"cell": {"a": 5.149}, "sites": [["Nb", "6c", 0.25, 0, 0.5], ["Ir", "2a", 0, 0, 0]], "relaxed_in": "r²SCAN", "starting_structure": "a measured one from the Crystallography Open Database"}, "values": {"highest_mode_slope_cm-1_per_GPa": 0.3, "highest_mode_gruneisen_parameter": 0.25, "least_gruneisen_parameter_of_modes_from_50_cm-1": 0.25, "modes": [{"frequency_cm-1": 113, "symmetry": "T2u", "allowed_in": "neither Raman nor infrared", "gruneisen_parameter": 1.1, "slope_cm-1_per_GPa": 0.5, "kinetic_energy_and_motion": "Ir 93%"}, {"frequency_cm-1": 121, "symmetry": "T1u", "allowed_in": "infrared", "gruneisen_parameter": 1.5, "slope_cm-1_per_GPa": 0.8, "kinetic_energy_and_motion": "Nb 92%"}, {"frequency_cm-1": 152, "symmetry": "T1u", "allowed_in": "infrared", "gruneisen_parameter": 2.7, "slope_cm-1_per_GPa": 1.7, "kinetic_energy_and_motion": "Ir 51%, Nb 49%"}, {"frequency_cm-1": 161, "symmetry": "T1g", "allowed_in": "neither Raman nor infrared", "gruneisen_parameter": 0.7, "slope_cm-1_per_GPa": 0.5, "kinetic_energy_and_motion": "Nb 100%"}, {"frequency_cm-1": 203, "symmetry": "T2g", "allowed_in": "Raman", "gruneisen_parameter": 0.91, "slope_cm-1_per_GPa": 0.8, "kinetic_energy_and_motion": "Nb 100%"}, {"frequency_cm-1": 213, "symmetry": "T2u", "allowed_in": "neither Raman nor infrared", "gruneisen_parameter": 2.07, "slope_cm-1_per_GPa": 1.9, "kinetic_energy_and_motion": "Nb 93%"}, {"frequency_cm-1": 291, "symmetry": "Eg", "allowed_in": "Raman", "gruneisen_parameter": 1.14, "slope_cm-1_per_GPa": 1.4, "kinetic_energy_and_motion": "Nb 100%"}, {"frequency_cm-1": 295, "symmetry": "A2g", "allowed_in": "neither Raman nor infrared", "gruneisen_parameter": 0.25, "slope_cm-1_per_GPa": 0.3, "kinetic_energy_and_motion": "Nb 100%"}], "bulk_modulus_GPa": 233}, "ground_state": {"method": "r²SCAN", "program": "dft", "energy_above_hull_meV_per_atom": 0, "magnetic_order": "none"}, "notes_on_the_results": {"notes": ["If it's really a metal, free electrons largely hide the infrared lines.", "A separate calculation of its harmonic spectrum, by frozen waves, found no imaginary mode at its own wavevectors."]}, "run_times": {"this_property": ["r²SCAN relaxation in a fixed cell, 3 runs (8 atoms, 686 k-points, 1 step): 12 to 13 s each on 4 vCPUs (AMD EPYC), summing to 38 s.", "r²SCAN DFPT Γ-point phonons with their ground state, 3 runs (8 atoms, 686 k-points): 93 s to 3.5 min each on 16 vCPUs, summing to 6.8 min.", "Together these used 1.9 vCPU-hours."]}}